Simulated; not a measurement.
{"material": "HfO2 with Ca on 3.12% of the cation sites and compensating vacancies on 1.56% of the O sites, as a (111) film at -3% biaxial strain", "series": ["Fluorite oxides with 1 Ca on cation sites and 1 anion vacancy, in a cell of 32 formula units, as a (111) film at -3% strain: the host changes", "HfO2 with 1 X on cation sites and 1 anion vacancy, in a cell of 32 formula units, as a (111) film at -3% strain: the element X changes", "HfO2 with 1 Ca on cation sites and 1 anion vacancy, in a cell of 32 formula units, as a (111) film: the strain changes"], "method": "Plane-wave PAW DFT in our DFT code, with static nuclei, in a neutral periodic cell of 32 formula units, Hf31CaO63. Structures were searched with the learned potential PET-MAD, which also proposed the steps, and relaxed on r²SCAN+rVV10's forces at the k-point (¼, ¼, ¼). Values in r²SCAN, PBEsol and LDA are each relaxed again in that functional, on its own lattice, and HSE06's are single points on the r²SCAN+rVV10 structures. Energies, gaps and charges are taken on four k-points that include Γ, after a search for lower electronic states, which also tries spin in the main method, and in the others if the gap is narrow. A gap is between the last filled and the first empty level there, a defect's included. The smooth cutoff is centred at 570 eV, or 510 eV in HSE06. The film is a bulk cell with no surfaces, whose plane is held at this strain from the same composition's stress-free polar phase (positive is tensile). It can stretch and shear out of that plane. The polar phase's long axis is a, its polar and spacer layers alternate along b, and its polar axis is c. Space groups are those of the pure oxides. Each phase was tested for a plateau by relaxing its atoms further, towards 0.001 eV/Å, and then its cell if they moved, and any fall of over 0.5 meV per formula unit was kept. The cations are in one fixed quasi-random arrangement. Coordinations are Hoppe's effective ones, with their weighted bond lengths. PET-MAD tried each compensating vacancy or guest anion on each site in turn, separately in each stress-free phase. The search for the tetragonal phase leans against forms in which Hf and Zr lose their eighth bond, and of two searches for a sevenfold phase, one that keeps it whole is preferred to one that half collapses. Each rival phase is clamped to the same plane, in the lowest of the orientations that fit it best. The polar phase has the film's named orientation, and is listed again in its own lowest one, which is the fair match for its rivals. Lattices are in the first one's axes. The orientations that are tried follow the pure phase's shape and symmetry, so with dopants or vacancies an untried one can lie lower. The other methods keep the main one's orientations, which needn't be their lowest, as the functionals differ in how far they favour a denser one. A phase that wasn't found may last in an orientation that fits less well. Two cells' levels are lined up by the mean electrostatic potential at their O atoms. There is no vibrational, surface or interface energy.", "known_errors": ["The checks against measurements give mean differences, for r²SCAN+rVV10 unless another method is named. Our marks were set beforehand. A value's is in brackets, and changes between compositions or stresses have to be within 50% of their size, with 80% going the right way.", "The polar phase's lattice constants, against measured ones of HfO2 with Ce, Y or Zr and of ZrO2: 0.6% off on 16 values (mark 1%). This met our marks.", "The HSE06 gap, against a film of Hf0.5Zr0.5O2: 6% too high on 1 value (mark 10%). This met our marks.", "The tetragonal phase's energy over the monoclinic's at 0 K, against the heats of that change in hot HfO2 and ZrO2: 28% too high on 2 values (mark 30%); the change is 98% off. This missed our marks.", "Whether the dopants with which one lab found a high remanent polarisation (Y, La, Sr, Ba, Nd, Sm and Er) favour polar over monoclinic HfO2, at 6.25%, more than those with a low one (Al, Ga, In, Mg, Co and Ni): 42 of 42 pairs go the right way. This met our marks. The order within either group wasn't tested.", "Which way HfO2's phases move with more Y, Sr, Ba, Mg or Ce, against experiment: 5 of 6 go the right way. This met our marks. The wrong one is Mg's.", "Other dopants weren't checked, nor the effects of vacancies or strain.", "VASP's r²SCAN+rVV10 differs by 6% on 23 energies (of 36 meV per formula unit on average).", "In undoped crystals, on 33 energies (of 47 meV per formula unit on average), the differences from the RPA are 6% for r²SCAN+rVV10, 33% for r²SCAN, 13% for PBEsol, 35% for LDA and 50% for HSE06.", "A doped cell's stress-free phases are searched twice, the second time harder. So a lower form may remain.", "Another quasi-random arrangement of the dopants changed 84 energies between phases by 24% on average, and 28 meV per formula unit at most."], "doubts": ["Some of these results are doubtful; see the notes after them."], "energy_over_the_polar_phase_meV_per_formula_unit": {"antipolar orthorhombic (Pbca)": {"r²SCAN+rVV10": -29.0, "r²SCAN": -25.5, "PBEsol": -25.1, "LDA": -26.8, "HSE06": -24.1, "methods_agree_on_the_sign": "yes"}, "tetragonal (P4₂/nmc)": {"r²SCAN+rVV10": -23.2, "r²SCAN": -29.3, "PBEsol": -31.3, "LDA": -27.2, "HSE06": -53.5, "methods_agree_on_the_sign": "yes"}, "best-oriented polar": {"r²SCAN+rVV10": -0.5, "r²SCAN": -0.5, "PBEsol": -0.5, "LDA": -0.5, "HSE06": -0.7, "methods_agree_on_the_sign": "too close to tell"}}, "lowest_of_these": {"r²SCAN+rVV10": "antipolar", "r²SCAN": "tetragonal", "PBEsol": "tetragonal", "LDA": "tetragonal or antipolar (within 2 meV)", "HSE06": "tetragonal", "note": "In r²SCAN+rVV10 a cell that isn't counted as its phase lies lower still: the Pbcn start's end."}, "changes": {"from": "HfO2 with Ca on 3.12% of the cation sites and compensating vacancies on 1.56% of the O sites, as a (111) film at 0% biaxial strain", "the antipolar orthorhombic (Pbca) phase's energy over that of the polar phase in the film's named orientation, in meV per formula unit": {"r²SCAN+rVV10": -12.2, "r²SCAN": -11.9, "PBEsol": -11.2, "LDA": -11.4, "HSE06": -11.5, "methods_agree_on_the_sign": "yes"}, "the tetragonal (P4₂/nmc) phase's energy over that of the polar phase in the film's named orientation, in meV per formula unit": {"r²SCAN+rVV10": -76.7, "r²SCAN": -83.3, "PBEsol": -80.3, "LDA": -67.0, "HSE06": -102.6, "methods_agree_on_the_sign": "yes", "note": "In the other case the tetragonal cell has lost many of its eighth bonds."}, "the best-oriented polar phase's energy over that of the polar phase in the film's named orientation, in meV per formula unit": {"r²SCAN+rVV10": -0.5, "r²SCAN": -0.5, "PBEsol": -0.5, "LDA": -0.5, "HSE06": -0.7, "methods_agree_on_the_sign": "too close to tell"}, "the polar phase's gap, in eV": {"r²SCAN+rVV10": 0.07, "r²SCAN": 0.07, "PBEsol": 0.06, "LDA": 0.06, "HSE06": 0.09, "methods_agree_on_the_sign": "yes"}, "the polar phase's last filled and first empty levels, in eV": {"HSE06": [0.03, 0.11]}}, "phases": {"polar orthorhombic (Pca2₁)": {"search": "PET-MAD relaxed 17 starts, of which 17 kept this phase, and r²SCAN+rVV10 refined 1.", "r²SCAN+rVV10": {"a_b_c_A": [5.168, 4.972, 5.017], "angles_deg": [87.6, 87.8, 87.9], "volume_per_cation_site_A3": 32.16, "by_element": {"Ca": {"coordination": 5.9, "bond_A": 2.268, "bader_charge_e": 1.57}, "Hf": {"coordination": 6.7, "bond_A": 2.106, "bader_charge_e": 2.72}, "O": {"coordination": 3.4, "bond_A": 2.108, "bader_charge_e": -1.36}}, "mean_anion_shifts_from_fluorite_A": {"tetragonal_along_a": 0.336, "polar_along_c": 0.29, "antipolar_along_c": 0.289}, "mean_stress_in_the_plane_GPa": -13.2, "rms_shift_from_the_pure_phase_A": 0.11}, "r²SCAN": {"a_b_c_A": [5.182, 4.986, 5.035], "angles_deg": [87.6, 87.8, 87.9]}, "PBEsol": {"a_b_c_A": [5.165, 4.974, 5.018], "angles_deg": [87.6, 87.8, 87.8]}, "LDA": {"a_b_c_A": [5.12, 4.933, 4.972], "angles_deg": [87.6, 87.8, 87.8]}, "gap_eV": {"r²SCAN+rVV10": 4.12, "r²SCAN": 4.2, "PBEsol": 3.7, "LDA": 3.65, "HSE06": 5.3}, "lowest_sites_found": [{"what": "anion vacancy", "bonded_sites": ["Ca", "Hf", "Hf"], "nearest_dopant_A": 2.1}]}, "monoclinic (P2₁/c)": {"search": "PET-MAD relaxed 18 starts, of which 7 kept this phase, and r²SCAN+rVV10 refined 1.", "not_found": "In r²SCAN+rVV10 it distorted past our own limits for counting it as that phase. It ended 0.28 Å rms from the pure monoclinic phase, with 1 atom over 0.7 Å from its sites, and 48% of the way to the tetragonal phase. That end lies at -5.9 meV per formula unit from the polar phase."}, "antipolar orthorhombic (Pbca)": {"search": "PET-MAD relaxed 19 starts, of which 19 kept this phase, and r²SCAN+rVV10 refined 2.", "r²SCAN+rVV10": {"a_b_c_A": [5.168, 4.948, 5.02], "angles_deg": [87.9, 87.8, 88.1], "volume_per_cation_site_A3": 32.03, "by_element": {"Ca": {"coordination": 5.8, "bond_A": 2.268, "bader_charge_e": 1.57}, "Hf": {"coordination": 6.7, "bond_A": 2.109, "bader_charge_e": 2.72}, "O": {"coordination": 3.4, "bond_A": 2.11, "bader_charge_e": -1.36}}, "mean_stress_in_the_plane_GPa": -12.4}, "r²SCAN": {"a_b_c_A": [5.181, 4.963, 5.035], "angles_deg": [87.9, 87.8, 88.1]}, "PBEsol": {"a_b_c_A": [5.167, 4.948, 5.02], "angles_deg": [87.9, 87.8, 88.1]}, "LDA": {"a_b_c_A": [5.123, 4.907, 4.975], "angles_deg": [87.9, 87.7, 88.1]}, "gap_eV": {"r²SCAN+rVV10": 4.33, "r²SCAN": 4.42, "PBEsol": 3.9, "LDA": 3.83, "HSE06": 5.49}, "last_filled_and_first_empty_levels'_shifts_from_the_polar_phase_eV": {"HSE06": [-0.12, 0.07]}, "lowest_sites_found": [{"what": "anion vacancy", "bonded_sites": ["Ca", "Hf", "Hf"], "nearest_dopant_A": 2.0}]}, "tetragonal (P4₂/nmc)": {"search": "PET-MAD relaxed 19 starts, of which 12 kept this phase, and r²SCAN+rVV10 refined 3.", "r²SCAN+rVV10": {"a_b_c_A": [5.246, 5.11, 5.107], "angles_deg": [85.2, 86.0, 85.6], "volume_per_cation_site_A3": 33.94, "by_element": {"Ca": {"coordination": 6.4, "bond_A": 2.317, "bader_charge_e": 1.58}, "Hf": {"coordination": 6.4, "bond_A": 2.121, "bader_charge_e": 2.72}, "O": {"coordination": 3.3, "bond_A": 2.126, "bader_charge_e": -1.36}}, "mean_stress_in_the_plane_GPa": 1.5, "rms_shift_from_the_pure_phase_A": 0.3, "share_of_Hf_and_Zr_with_eight_bonds_of_those_that_vacancies_allow": 0.07}, "r²SCAN": {"a_b_c_A": [5.268, 5.124, 5.122], "angles_deg": [85.2, 86.0, 85.5]}, "PBEsol": {"a_b_c_A": [5.245, 5.114, 5.111], "angles_deg": [85.1, 86.0, 85.5]}, "LDA": {"a_b_c_A": [5.187, 5.069, 5.066], "angles_deg": [85.1, 86.1, 85.7]}, "gap_eV": {"r²SCAN+rVV10": 4.4, "r²SCAN": 4.44, "PBEsol": 3.92, "LDA": 3.91, "HSE06": 5.55}, "last_filled_and_first_empty_levels'_shifts_from_the_polar_phase_eV": {"HSE06": [-0.05, 0.21]}, "lowest_sites_found": [{"what": "anion vacancy", "bonded_sites": ["Ca", "Hf", "Hf"], "nearest_dopant_A": 2.0}]}, "non-polar orthorhombic (Pbcn)": {"search": "PET-MAD relaxed 2 starts, of which 0 kept this phase, and r²SCAN+rVV10 refined 1.", "not_found": "In r²SCAN+rVV10 it relaxed to a structure nearer to the tetragonal phase. It ended 0.34 Å rms from the pure tetragonal phase, with 1 atom over 0.7 Å from its sites, and 39% of the way to the monoclinic phase. That end lies at -42.1 meV per formula unit from the polar phase."}, "best-oriented polar": {"search": "PET-MAD relaxed 21 starts, of which 19 kept this phase, and r²SCAN+rVV10 refined 2.", "r²SCAN+rVV10": {"a_b_c_A": [5.169, 5.006, 4.984], "angles_deg": [87.6, 88.2, 87.5], "volume_per_cation_site_A3": 32.17, "by_element": {"Ca": {"coordination": 6.0, "bond_A": 2.271, "bader_charge_e": 1.57}, "Hf": {"coordination": 6.7, "bond_A": 2.107, "bader_charge_e": 2.72}, "O": {"coordination": 3.4, "bond_A": 2.108, "bader_charge_e": -1.36}}, "mean_stress_in_the_plane_GPa": -13.1}, "r²SCAN": {"a_b_c_A": [5.184, 5.024, 4.998], "angles_deg": [87.6, 88.2, 87.4]}, "PBEsol": {"a_b_c_A": [5.166, 5.008, 4.986], "angles_deg": [87.6, 88.1, 87.5]}, "LDA": {"a_b_c_A": [5.12, 4.963, 4.944], "angles_deg": [87.6, 88.1, 87.5]}, "gap_eV": {"r²SCAN+rVV10": 4.1, "r²SCAN": 4.18, "PBEsol": 3.69, "LDA": 3.64, "HSE06": 5.28}, "last_filled_and_first_empty_levels'_shifts_from_the_polar_phase_eV": {"HSE06": [0.0, -0.02]}}}, "r²SCAN+rVV10_structure_of_the_polar_phase": {"cell_A": [[10.332, 0.199, 0.208], [0.175, 9.94, 0.208], [0.175, 0.199, 10.03]], "fractional_positions": {"Ca": "0.0112 0.0044 0.0105", "Hf": "0.0176 0.0074 0.4991; 0.9857 0.2427 0.2467; 0.9855 0.2405 0.7496; 0.0131 0.5127 0.0025; 0.0172 0.5039 0.4974; 0.9856 0.7452 0.2539; 0.9866 0.7338 0.7294; 0.2348 0.0141 0.2533; 0.2320 0.0120 0.7544; 0.2646 0.2387 0.9970; 0.2673 0.2386 0.5000; 0.2343 0.5128 0.2490; 0.2346 0.5099 0.7529; 0.2687 0.7446 0.9999; 0.2713 0.7418 0.5005; 0.5186 0.0089 0.9989; 0.5185 0.0088 0.4993; 0.4831 0.2417 0.2473; 0.4828 0.2399 0.7465; 0.5100 0.5025 0.0021; 0.5151 0.5054 0.5021; 0.4818 0.7427 0.2502; 0.4832 0.7431 0.7489; 0.7389 0.0148 0.2453; 0.7375 0.0146 0.7474; 0.7695 0.2411 0.9985; 0.7696 0.2396 0.4984; 0.7349 0.5094 0.2543; 0.7336 0.5084 0.7535; 0.7491 0.7358 0.0086; 0.7638 0.7399 0.5026", "O": "0.1340 0.1526 0.1286; 0.1209 0.1525 0.3775; 0.1290 0.1442 0.6227; 0.1286 0.1628 0.8704; 0.0654 0.4208 0.1864; 0.1875 0.4124 0.4312; 0.0674 0.4150 0.6838; 0.1857 0.4204 0.9381; 0.1277 0.6552 0.1231; 0.1212 0.6489 0.3754; 0.1329 0.6438 0.6196; 0.1101 0.6564 0.8734; 0.0689 0.9184 0.2189; 0.1926 0.9183 0.4450; 0.0601 0.9142 0.6949; 0.1872 0.9093 0.9292; 0.3844 0.1049 0.1247; 0.3714 0.1047 0.3751; 0.3825 0.1048 0.6260; 0.3717 0.1013 0.8745; 0.3167 0.3416 0.1803; 0.4384 0.3371 0.4351; 0.3147 0.3402 0.6811; 0.4353 0.3380 0.9300; 0.3814 0.6066 0.1280; 0.3695 0.6037 0.3761; 0.3830 0.6054 0.6281; 0.3649 0.6061 0.8760; 0.3172 0.8419 0.1815; 0.4397 0.8403 0.4320; 0.3150 0.8386 0.6823; 0.4429 0.8385 0.9348; 0.6292 0.1469 0.1211; 0.6226 0.1488 0.3719; 0.6302 0.1476 0.6207; 0.6186 0.1484 0.8731; 0.5670 0.4128 0.1871; 0.6862 0.4131 0.4352; 0.5676 0.4140 0.6885; 0.6854 0.4165 0.9363; 0.6251 0.6420 0.1290; 0.6178 0.6492 0.3785; 0.6306 0.6454 0.6280; 0.6133 0.6458 0.8789; 0.5782 0.9064 0.1782; 0.6892 0.9115 0.4259; 0.5691 0.9134 0.6824; 0.6986 0.9138 0.9290; 0.8763 0.1195 0.1316; 0.8720 0.1023 0.3754; 0.8834 0.1057 0.6239; 0.8651 0.1108 0.8702; 0.8183 0.3470 0.1782; 0.9364 0.3399 0.4306; 0.8144 0.3392 0.6792; 0.9329 0.3515 0.9259; 0.8767 0.6105 0.1270; 0.8672 0.6076 0.3753; 0.8808 0.5991 0.6254; 0.8677 0.6332 0.8769; 0.8347 0.8536 0.1523; 0.9390 0.8323 0.4456; 0.8154 0.8383 0.6839"}}, "notes_on_the_results": {"doubts": ["The cell that is listed as tetragonal is so only on average. It has distorted with the cell's own period, and only 7% of the Hf and Zr that could have eight bonds keep them. An undistorted tetragonal phase would lie higher."]}, "run_times": ["one phase's search with PET-MAD, and its r²SCAN+rVV10 relaxations in our DFT code, 10 runs (95 atoms): 480 to 2,834 s each on 4 vCPUs (AMD EPYC).", "tighter r²SCAN+rVV10 relaxations of the phases in our DFT code, 5 runs (95 atoms): 71 to 130 s each on 8 vCPUs (AMD EPYC, Intel Xeon).", "one phase's r²SCAN+rVV10 relaxations in our DFT code as a clamped film, with starts and steps from PET-MAD, 6 runs (95 atoms): 170 to 420 s each on 8 vCPUs (AMD EPYC, Intel Xeon).", "r²SCAN+rVV10 single points in our DFT code, with a search for lower electronic states and Bader charges (95 atoms): 3,469 s on 8 vCPUs (Intel Xeon).", "the phases, bands and saddle relaxed again in r²SCAN, in our DFT code, with steps from PET-MAD (95 atoms): 5,612 s on 8 vCPUs (Intel Xeon).", "tighter r²SCAN relaxations of the phases in our DFT code (95 atoms): 573 s on 8 vCPUs (Intel Xeon).", "r²SCAN single points in our DFT code, with a search for lower electronic states (95 atoms): 693 s on 8 vCPUs (Intel Xeon).", "the phases, bands and saddle relaxed again in PBEsol, in our DFT code, with steps from PET-MAD (95 atoms): 2,160 s on 8 vCPUs (Intel Xeon).", "tighter PBEsol relaxations of the phases in our DFT code (95 atoms): 138 s on 8 vCPUs (AMD EPYC).", "PBEsol single points in our DFT code, with a search for lower electronic states (95 atoms): 185 s on 8 vCPUs (Intel Xeon).", "the phases, bands and saddle relaxed again in LDA, in our DFT code, with steps from PET-MAD (95 atoms): 2,301 s on 8 vCPUs (AMD EPYC).", "tighter LDA relaxations of the phases in our DFT code (95 atoms): 151 s on 8 vCPUs (Intel Xeon).", "LDA single points in our DFT code, with a search for lower electronic states (95 atoms): 226 s on 8 vCPUs (Intel Xeon).", "HSE06 single points in our DFT code, with a search for lower electronic states (95 atoms): 2,812 s on 16 vCPUs (Intel Xeon).", "HSE06 single points in our DFT code, with a search for lower electronic states, 4 runs (95 atoms): 15 to 67 s each on one H100."]}